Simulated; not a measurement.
{"formula": "TaON", "space_group": "C2/m", "property": "electric field gradients and quadrupole couplings", "method": {"name": "r²SCAN", "program": "dft", "known_error": "In our tests on 74 crystals, 83 quadrupole couplings of various elements lay typically 10% from the measured ones, and within 25% four times in five, though small ones can be far off."}, "notes": ["The gradients are for atoms at rest. Vzz is the tensor's principal value of largest size. A coupling is the size of eQVzz/h, for the isotope's tabulated quadrupole moment Q (Stone, IAEA, INDC(NDS)-0833, 2021). A site's number counts its element's sites in the structure's order.", "Spin–orbit coupling is left out, which can move the gradients at and beside Ta. In our tests it moved some heavy elements' by next to nothing, and Bi's in Bi₂Se₃ by over half.", "The remaining notes are on the crystal's structure and ground state.", "A real form can lie above another if it is made at high pressure or temperature. DFT can also misrank two forms, as r²SCAN puts rutile above anatase, and hcp Co above bcc.", "The gap in r²SCAN is typically 20 to 30% too narrow, by our tests."], "caution": "Some of these results are doubtful; see the notes after them.", "structure": {"cell": {"a": 13.062, "b": 3.857, "c": 6.722, "beta": 107.68}, "sites": [["Ta", "4i", 0.1023, 0, 0.2078], ["Ta", "4i", 0.1885, 0, 0.8049], ["O", "4i", 0.1403, 0, 0.5065], ["O", "4i", 0.3649, 0, 0.7893], ["N", "4i", 0.0543, 0, 0.863], ["N", "4i", 0.2586, 0, 0.1476]], "relaxed_in": "r²SCAN", "starting_structure": "a measured one from the Crystallography Open Database"}, "values": {"sites": {"Ta1": {"Vzz_1e21_V_per_m2": 4.9, "asymmetry": 0.54, "isotope": "181Ta", "quadrupole_coupling_size_MHz": 376, "highest_NQR_line_MHz": 78.0}, "Ta2": {"Vzz_1e21_V_per_m2": 16.4, "asymmetry": 0.17, "isotope": "181Ta", "quadrupole_coupling_size_MHz": 1255, "highest_NQR_line_MHz": 268}, "O1": {"Vzz_1e21_V_per_m2": 1.24, "asymmetry": 0.73, "isotope": "17O", "quadrupole_coupling_size_MHz": 0.766, "highest_NQR_line_MHz": 0.212}, "O2": {"Vzz_1e21_V_per_m2": -2.78, "asymmetry": 0.94, "isotope": "17O", "quadrupole_coupling_size_MHz": 1.72, "highest_NQR_line_MHz": 0.46}, "N1": {"Vzz_1e21_V_per_m2": -1.79, "asymmetry": 0.88, "Vzz_axis": "towards a neighbouring Ta", "isotope": "14N", "quadrupole_coupling_size_MHz": 0.885, "highest_NQR_line_MHz": 0.859}, "N2": {"Vzz_1e21_V_per_m2": -0.48, "asymmetry": 0.61, "Vzz_axis": "at 71° to its shortest bond (to Ta)", "isotope": "14N", "quadrupole_coupling_size_MHz": 0.238, "highest_NQR_line_MHz": 0.215}}}, "ground_state": {"method": "r²SCAN", "program": "dft", "energy_above_hull_meV_per_atom": 42, "magnetic_order": "none"}, "notes_on_the_results": {"notes": ["By Löwdin's projections, N1's p orbital along the axis of Vzz holds 1.41 electrons, and the two across it 1.41 each on average; N2's p orbital along the axis of Vzz holds 1.47 electrons, and the two across it 1.43 each on average. These counts move charge from anions to cations, so they compare only between sites with like neighbours, and to about 0.03 electron. So small an imbalance says little about the gradient.", "Where the asymmetry is near 1, Vzz's sign and axis say little.", "The remaining notes are on the crystal's structure and ground state.", "The crystal lies 42 meV per atom above another structure of this formula, a measured one (COD 1525454) in space group P2_1/c."]}, "run_times": {"this_property": ["r²SCAN single point with electric field gradients (12 atoms, 240 k-points): 7 s on 4 vCPUs (AMD EPYC).", "r²SCAN single point (12 atoms, 240 k-points): 39 s on 4 vCPUs (Intel Xeon).", "Together these used 3.1 vCPU-minutes."]}}